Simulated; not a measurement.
{"property": "core-level binding energies and their shifts (XPS)", "surface": "bare AlN(10-10)", "species": "Hf(NEtMe)4 (tetrakis(ethylmethylamido)hafnium), adsorbed whole. Its Hf is bonded to 2 N of the surface; 3 of its N are each bonded to 1 Al of the surface.", "structure_from": "r²SCAN+rVV10 in our DFT code relaxed it, after a search with a learned potential. It's the lowest structure found in which the adsorbate stays whole, and its reactions, which may lead lower, weren't searched for. In that functional it lies at -5.68 eV from the clean slab and the free adsorbate.", "series": ["Core levels after adsorption of compounds of Hf on bare AlN(10-10), changing the ligands", "Core levels after adsorption of Hf(NEtMe)4 on the bare nonpolar faces of hexagonal semiconductors, changing the compound"], "slab": "The slab was cut from the bulk crystal, with 4 bilayers and a bare, relaxed back. The lowest 2 are held. Its pattern was then repeated in a wider cell. Here its cell has 88 Al, 92 N, Hf, 12 C and 32 H in all, on 1.70 nm², which makes 0.59 of the added species per nm².", "definition": "A binding energy is the energy that takes one electron out of that atom's core shell, with the other electrons relaxed and the nuclei held, as in the main line of an X-ray photoelectron spectrum (XPS). It counts from the clean face's vacuum level, with the substrate's own lines held where they are on the clean face, as spectra are aligned in practice. A measured spectrum counts from the sample's Fermi level, and so lies several eV lower, so it's the distances between the lines here, the substrate's included, that compare with one. A shift is this line less the other, so that a positive one is a higher binding energy. Its initial-state part is the change in the depth of the shell's Kohn–Sham level without a hole, and its final-state part is the rest, which is negative where the hole is better screened. Satellites, multiplets and vibrations are left out.", "method": "Plane-wave PAW DFT in VASP 6.6.1, in r²SCAN, HSE06 and PBEsol, all on that one structure, with a cutoff of 450 eV, real-space projectors, Gaussian smearing of 0.05 eV, the Γ point, and the Coulomb kernel cut off across the vacuum. The PAW files are Al_GW, N_GW, Hf_sv_GW, C and H. Each energy is the difference of two self-consistent total energies, with and without the hole (ΔSCF). The hole is spherical and has no spin, and the rest of the core is frozen. The runs have no spin. The electron leaves the slab. Our own classical correction turns the thin slab, with a hole in every cell, into a thick solid with one hole. It treats the hole as a charge in a layered dielectric (after Komsa and Pasquarello, Phys. Rev. Lett. 110, 095505, 2013), whose permittivity is the slab's own answer to a field in r²SCAN. With a hole the bands' fillings are held, with few or no empty bands, so VASP's warnings of too few bands and of their order are expected. The energy is minimised until a step gains under 3 meV, or for at most 16 steps (twice, if those still gain over 30), in PBEsol from the ground state's orbitals, and then in each other functional from the last one's. That aims at the state which grows out of the ground state, though where the hole pulls an empty level down, electrons can drift into it. Charges are Bader's, from critic2, and count the hole's own. They're only a rough guide to a shift, since a hole makes its atom's basin swell, and the border between two atoms of one element moves easily. So a species' gain of Bader electrons overstates what the hole draws from the slab, most of all where its atom is bonded to the surface. A bond here is a distance within about 0.4 Å of the sum of two covalent radii.", "scale": "The calculation gives only differences, so each functional is made to match one measured line of each element, which no shift depends on: Hf 4f7/2 at 14.2 eV from the Fermi level in hafnium (as given by the X-Ray Data Booklet), with HSE06 made to match r²SCAN on HfCl4 gas instead; N 1s at 405.52 eV in NH3 gas (as given by Jana and Herbert, 2023); C 1s at 290.84 eV in CH4 gas (as given by Wang and Chong, 2025); Al 2p3/2 at 72.7 eV from the Fermi level in aluminium (as given by Preobrajenski et al., 2021), with HSE06 made to match r²SCAN on AlCl3 gas instead. ", "known_errors": "Our lab check was on OH, water and small molecules on oxides, half of them on TiO₂. r²SCAN missed 14 measured shifts between two lines of one element in one sample by 0.30 eV on average, or 11% of their mean size (HSE06 by 0.31 eV and PBEsol by 0.29 eV), and by 1.1 at most, and had the right sign in 14 of the 14 of 0.2 eV or more. It missed 4 distances between lines of unlike elements by 0.34 eV on average, or 0.16% (HSE06 by 0.26 eV and PBEsol by 0.53 eV), and by 0.5 at most. That met our own marks. It had no case like this one, with such a species on this sort of substrate, so these values' errors may be larger. A transition metal's own line in a compound is less sure: r²SCAN missed 6 measured shifts of Ti, Cr, Fe and Co between gases by 0.45 eV on average, or 18% (HSE06 by 0.30 eV). The scale of Hf and Al is set in a metallic crystal, and carries over to other materials less well. On such scales r²SCAN's binding energies of gases were off from measurements by -0.1 to +0.1 eV for Sn, -1.2 to -0.3 eV for Ti, -1.1 to -0.3 eV for Cr, +0.3 to +0.4 eV for Fe and +0.2 to +0.9 eV for Co (at most 0.3%), and no other element was tested. A distance between such a line and another element's has that error too, and shifts between like compounds should be surer. On the molecules by which we chose the PAW files, r²SCAN's shifts differed on average from those of all-electron PySCF, whose whole core relaxes, by 0.04 eV for Hf (2%; 3 molecules; 0.25 eV in the final-state part alone), 0.04 eV for N (1%; 8 molecules; 0.02 eV in the final-state part alone), 0.05 eV for C (1%; 10 molecules; 0.03 eV in the final-state part alone) and 0.15 eV for Al (6%; 6 molecules; 0.09 eV in the final-state part alone). In tests on a few insulators and semiconductors, a line moved by 0.03 eV on average and 0.16 at most with the holes twice as far apart, at the same coverage (21 holes, in PBEsol); by 0.03 eV on average and 0.10 at most with a thicker slab (9 holes, in PBEsol); by 0.01 eV on average and 0.08 at most with a finer k-mesh (15 holes, in PBEsol); by 0.03 eV on average and 0.13 at most with a cutoff of 600 eV and exact projectors (9 holes, in r²SCAN). Between our thin slabs of one compound, the distance of the substrate's own lines from each other varies by up to about 0.4 eV (0.7 in SrTiO₃). No shift of a surface species from a free molecule was checked against measurements, and such a one also has the error of the face's vacuum level. The lines are for this coverage, and include the field of the species in the other cells. In three PBEsol tests outside metals, a quarter of the coverage moved a line by 0.14 to 0.37 eV, or 14 to 27% of the species' change to the vacuum level. A line also depends on its structure: bonds 0.02 Å shorter moved one molecule's Hf 4f by 0.22 eV.", "doubts_on_the_structure": ["It counts as whole, but has 2 Hf–N bonds stretched by over 18%, and so has gone part of the way to a reaction."], "substrate": {"about": "Its own lines are of a hole on one atom near the clean slab's middle, which is only 4 Å under its outermost atoms, moved by their initial-state shifts to the mean of that element's atoms there.", "binding_energy_eV": {"Al 2p3/2": {"r²SCAN": 77.53, "HSE06": 77.4, "PBEsol": 77.48}, "N 1s": {"r²SCAN": 401.11, "HSE06": 401.12, "PBEsol": 401.35}}, "electronic_permittivity_in_the_slab's_middle_in_r²SCAN": 4.3, "change_of_the_vacuum_level_from_the_clean_face's_in_r²SCAN_eV": -1.05}, "lines": [{"line": "Hf 4f7/2", "atom": "Hf1", "which_is": "Hf in Hf(NEtMe)4, bonded to 4 N, and to 2 N of the surface", "atoms_like_it_with_itself": 1, "bond_lengths_ang": {"N": [2.08, 2.33, 2.48, 2.51], "surface N": [2.23, 2.33]}, "height_over_the_clean_face's_outermost_heavy_atom_ang": 1.8, "binding_energy_eV": {"r²SCAN": 21.62, "HSE06": 21.64, "PBEsol": 21.29}, "shifts": [{"from": "free Hf(NEtMe)4's Hf bonded to 4 N", "eV": {"r²SCAN": 1.49, "HSE06": 1.51, "PBEsol": 1.42}, "initial-state_part_in_r²SCAN_eV": 2.72, "final-state_part_in_r²SCAN_eV": -1.23}], "in_r²SCAN": {"bader_charge_without_and_with_the_hole_e": [2.41, 2.34], "species'_gain_of_bader_electrons_with_the_hole": 0.46, "correction_for_the_hole's_images_already_included_eV": 2.3}}, {"line": "N 1s", "atom": "N2", "which_is": "N in Hf(NEtMe)4, bonded to 2 C and Hf, and to Al of the surface", "atoms_like_it_with_itself": 3, "bond_lengths_ang": {"C": [1.47, 1.48], "Hf": [2.51], "surface Al": [1.93]}, "height_over_the_clean_face's_outermost_heavy_atom_ang": 1.9, "binding_energy_eV": {"r²SCAN": 403.48, "HSE06": 403.5, "PBEsol": 403.65}, "shifts": [{"from": "the substrate's own line", "eV": {"r²SCAN": 2.38, "HSE06": 2.38, "PBEsol": 2.3}, "initial-state_part_in_r²SCAN_eV": 1.98, "final-state_part_in_r²SCAN_eV": 0.4}, {"from": "free Hf(NEtMe)4's N bonded to 2 C and Hf", "eV": {"r²SCAN": 0.72, "HSE06": 0.68, "PBEsol": 0.7}, "initial-state_part_in_r²SCAN_eV": 1.68, "final-state_part_in_r²SCAN_eV": -0.96}], "in_r²SCAN": {"bader_charge_without_and_with_the_hole_e": [-1.42, -1.28], "species'_gain_of_bader_electrons_with_the_hole": 0.19, "range_of_the_like_atoms'_initial-state_shifts_from_this_one_eV": [-0.13, 0.11], "correction_for_the_hole's_images_already_included_eV": 2.3}}, {"line": "C 1s", "atom": "C3", "which_is": "C in Hf(NEtMe)4, bonded to 3 H and N", "atoms_like_it_with_itself": 1, "bond_lengths_ang": {"H": [1.08, 1.09, 1.09], "N": [1.49]}, "height_over_the_clean_face's_outermost_heavy_atom_ang": 2.9, "binding_energy_eV": {"r²SCAN": 290.2, "HSE06": 290.2, "PBEsol": 290.19}, "shifts": [{"from": "free Hf(NEtMe)4's C bonded to 3 H and N (the mean of 4 such atoms, at 290.79 eV in r²SCAN, which lie from 290.73 to 290.92)", "eV": {"r²SCAN": -0.59, "HSE06": -0.61, "PBEsol": -0.57}, "initial-state_part_in_r²SCAN_eV": 0.49, "final-state_part_in_r²SCAN_eV": -1.08}], "in_r²SCAN": {"bader_charge_without_and_with_the_hole_e": [0.32, -0.8], "species'_gain_of_bader_electrons_with_the_hole": 0.18, "correction_for_the_hole's_images_already_included_eV": 2.36}}, {"line": "C 1s", "atom": "C4", "which_is": "C in Hf(NEtMe)4, bonded to 3 H and N", "atoms_like_it_with_itself": 3, "bond_lengths_ang": {"H": [1.09, 1.09, 1.1], "N": [1.48]}, "height_over_the_clean_face's_outermost_heavy_atom_ang": 2.7, "binding_energy_eV": {"r²SCAN": 290.82, "HSE06": 290.82, "PBEsol": 290.78}, "shifts": [{"from": "free Hf(NEtMe)4's C bonded to 3 H and N (the mean of 4 such atoms, at 290.79 eV in r²SCAN, which lie from 290.73 to 290.92)", "eV": {"r²SCAN": 0.03, "HSE06": 0.0, "PBEsol": 0.02}, "initial-state_part_in_r²SCAN_eV": 1.11, "final-state_part_in_r²SCAN_eV": -1.08}], "in_r²SCAN": {"bader_charge_without_and_with_the_hole_e": [0.23, -0.82], "species'_gain_of_bader_electrons_with_the_hole": 0.15, "range_of_the_like_atoms'_initial-state_shifts_from_this_one_eV": [-0.06, 0.11], "correction_for_the_hole's_images_already_included_eV": 2.34}}, {"line": "N 1s", "atom": "N5", "which_is": "N in Hf(NEtMe)4, bonded to 2 C and Hf", "atoms_like_it_with_itself": 1, "bond_lengths_ang": {"C": [1.45, 1.45], "Hf": [2.08]}, "height_over_the_clean_face's_outermost_heavy_atom_ang": 3.8, "binding_energy_eV": {"r²SCAN": 402.98, "HSE06": 402.98, "PBEsol": 403.17}, "shifts": [{"from": "the substrate's own line", "eV": {"r²SCAN": 1.87, "HSE06": 1.86, "PBEsol": 1.82}, "initial-state_part_in_r²SCAN_eV": 1.47, "final-state_part_in_r²SCAN_eV": 0.4}, {"from": "free Hf(NEtMe)4's N bonded to 2 C and Hf", "eV": {"r²SCAN": 0.27, "HSE06": 0.21, "PBEsol": 0.27}, "initial-state_part_in_r²SCAN_eV": 1.22, "final-state_part_in_r²SCAN_eV": -0.95}], "in_r²SCAN": {"bader_charge_without_and_with_the_hole_e": [-1.27, -1.19], "species'_gain_of_bader_electrons_with_the_hole": 0.26, "correction_for_the_hole's_images_already_included_eV": 2.48}}, {"line": "C 1s", "atom": "C6", "which_is": "C in Hf(NEtMe)4, bonded to 2 H, N and C", "atoms_like_it_with_itself": 1, "bond_lengths_ang": {"H": [1.08, 1.09], "N": [1.5], "C": [1.52]}, "height_over_the_clean_face's_outermost_heavy_atom_ang": 2.8, "binding_energy_eV": {"r²SCAN": 290.34, "HSE06": 290.36, "PBEsol": 290.37}, "shifts": [{"from": "free Hf(NEtMe)4's C bonded to 2 H, N and C", "eV": {"r²SCAN": -0.48, "HSE06": -0.5, "PBEsol": -0.47}, "initial-state_part_in_r²SCAN_eV": 0.69, "final-state_part_in_r²SCAN_eV": -1.17}], "in_r²SCAN": {"bader_charge_without_and_with_the_hole_e": [0.28, -0.77], "species'_gain_of_bader_electrons_with_the_hole": 0.18, "correction_for_the_hole's_images_already_included_eV": 2.37}}, {"line": "C 1s", "atom": "C7", "which_is": "C in Hf(NEtMe)4, bonded to 2 H, N and C", "atoms_like_it_with_itself": 3, "bond_lengths_ang": {"H": [1.09, 1.1], "N": [1.45], "C": [1.53]}, "height_over_the_clean_face's_outermost_heavy_atom_ang": 4.9, "binding_energy_eV": {"r²SCAN": 291.02, "HSE06": 291.03, "PBEsol": 291.05}, "shifts": [{"from": "free Hf(NEtMe)4's C bonded to 2 H, N and C", "eV": {"r²SCAN": 0.2, "HSE06": 0.18, "PBEsol": 0.22}, "initial-state_part_in_r²SCAN_eV": 1.16, "final-state_part_in_r²SCAN_eV": -0.96}], "in_r²SCAN": {"bader_charge_without_and_with_the_hole_e": [0.4, -0.73], "species'_gain_of_bader_electrons_with_the_hole": 0.21, "range_of_the_like_atoms'_initial-state_shifts_from_this_one_eV": [-0.05, 0.12], "correction_for_the_hole's_images_already_included_eV": 2.6}}, {"line": "C 1s", "atom": "C8", "which_is": "C in Hf(NEtMe)4, bonded to 3 H and C", "atoms_like_it_with_itself": 1, "bond_lengths_ang": {"H": [1.09, 1.09, 1.09], "C": [1.52]}, "height_over_the_clean_face's_outermost_heavy_atom_ang": 3.2, "binding_energy_eV": {"r²SCAN": 289.74, "HSE06": 289.73, "PBEsol": 289.75}, "shifts": [{"from": "free Hf(NEtMe)4's C bonded to 3 H and C", "eV": {"r²SCAN": -0.37, "HSE06": -0.39, "PBEsol": -0.36}, "initial-state_part_in_r²SCAN_eV": 0.65, "final-state_part_in_r²SCAN_eV": -1.02}], "in_r²SCAN": {"bader_charge_without_and_with_the_hole_e": [0.0, -1.09], "species'_gain_of_bader_electrons_with_the_hole": 0.15, "correction_for_the_hole's_images_already_included_eV": 2.41}}, {"line": "C 1s", "atom": "C9", "which_is": "C in Hf(NEtMe)4, bonded to 3 H and C", "atoms_like_it_with_itself": 3, "bond_lengths_ang": {"H": [1.09, 1.1, 1.11], "C": [1.54]}, "height_over_the_clean_face's_outermost_heavy_atom_ang": 2.2, "binding_energy_eV": {"r²SCAN": 290.2, "HSE06": 290.2, "PBEsol": 290.18}, "shifts": [{"from": "free Hf(NEtMe)4's C bonded to 3 H and C", "eV": {"r²SCAN": 0.09, "HSE06": 0.09, "PBEsol": 0.08}, "initial-state_part_in_r²SCAN_eV": 1.6, "final-state_part_in_r²SCAN_eV": -1.51}], "in_r²SCAN": {"bader_charge_without_and_with_the_hole_e": [-0.14, -1.18], "species'_gain_of_bader_electrons_with_the_hole": 0.17, "range_of_the_like_atoms'_initial-state_shifts_from_this_one_eV": [-0.47, 0.22], "correction_for_the_hole's_images_already_included_eV": 2.27}}, {"line": "Al 2p3/2", "atom": "Al10", "which_is": "surface Al bonded to 3 N, and to N of the species", "atoms_like_it_with_itself": 2, "bond_lengths_ang": {"N": [1.81, 1.89, 1.91], "species N": [1.97]}, "height_over_the_clean_face's_outermost_heavy_atom_ang": 0.1, "binding_energy_eV": {"r²SCAN": 77.42, "HSE06": 77.3, "PBEsol": 77.37}, "shifts": [{"from": "the substrate's own line", "eV": {"r²SCAN": -0.11, "HSE06": -0.1, "PBEsol": -0.11}, "initial-state_part_in_r²SCAN_eV": -0.17, "final-state_part_in_r²SCAN_eV": 0.06}], "in_r²SCAN": {"bader_charge_without_and_with_the_hole_e": [2.4, 2.67], "range_of_the_like_atoms'_initial-state_shifts_from_this_one_eV": [0.0, 0.11], "correction_for_the_hole's_images_already_included_eV": 2.15}}, {"line": "Al 2p3/2", "atom": "Al11", "which_is": "surface Al bonded to 3 N, and to N of the species", "atoms_like_it_with_itself": 1, "bond_lengths_ang": {"N": [1.87, 1.89, 1.9], "species N": [1.93]}, "height_over_the_clean_face's_outermost_heavy_atom_ang": 0.1, "binding_energy_eV": {"r²SCAN": 78.11, "HSE06": 78.01, "PBEsol": 78.01}, "shifts": [{"from": "the substrate's own line", "eV": {"r²SCAN": 0.58, "HSE06": 0.61, "PBEsol": 0.53}, "initial-state_part_in_r²SCAN_eV": 0.55, "final-state_part_in_r²SCAN_eV": 0.03}], "in_r²SCAN": {"bader_charge_without_and_with_the_hole_e": [2.4, 2.66], "correction_for_the_hole's_images_already_included_eV": 2.16}}, {"line": "N 1s", "atom": "N12", "which_is": "surface N bonded to 3 Al, and to Hf of the species", "atoms_like_it_with_itself": 1, "bond_lengths_ang": {"Al": [1.87, 1.89, 1.89], "species Hf": [2.23]}, "height_over_the_clean_face's_outermost_heavy_atom_ang": 0.0, "binding_energy_eV": {"r²SCAN": 400.87, "HSE06": 400.92, "PBEsol": 401.14}, "shifts": [{"from": "the substrate's own line", "eV": {"r²SCAN": -0.24, "HSE06": -0.2, "PBEsol": -0.21}, "initial-state_part_in_r²SCAN_eV": -0.12, "final-state_part_in_r²SCAN_eV": -0.12}], "in_r²SCAN": {"bader_charge_without_and_with_the_hole_e": [-2.22, -1.68], "correction_for_the_hole's_images_already_included_eV": 2.17}}, {"line": "N 1s", "atom": "N13", "which_is": "surface N bonded to 3 Al, and to Hf of the species", "atoms_like_it_with_itself": 1, "bond_lengths_ang": {"Al": [1.84, 1.91, 1.98], "species Hf": [2.33]}, "height_over_the_clean_face's_outermost_heavy_atom_ang": 0.1, "binding_energy_eV": {"r²SCAN": 401.37, "HSE06": 401.43, "PBEsol": 401.62}, "shifts": [{"from": "the substrate's own line", "eV": {"r²SCAN": 0.26, "HSE06": 0.31, "PBEsol": 0.26}, "initial-state_part_in_r²SCAN_eV": 0.5, "final-state_part_in_r²SCAN_eV": -0.24}], "in_r²SCAN": {"bader_charge_without_and_with_the_hole_e": [-2.25, -1.7], "correction_for_the_hole's_images_already_included_eV": 2.16}}], "agreement_of_the_functionals": {"shifts_whose_sign_they_agree_on": 12, "shifts_whose_sign_they_disagree_on": 0, "other_shifts_within_0.1_eV_of_zero_in_one_or_more": 3, "their_mean_span": "0.05 eV, or 7% of the shifts' mean size"}, "clean_face's_top_atoms'_binding_energies_in_r²SCAN_eV": ["N bonded to 3 Al, 0.0 Å deep: 400.17", "Al bonded to 3 N, 0.2 Å deep: 78.31", "Al bonded to 4 N, 0.8 Å deep: 77.14", "N bonded to 4 Al, 0.8 Å deep: 401.69"], "structure": {"about": "In Å, with z along the outward normal. The atoms with lines are numbered, and the rest of the species and the slab's nearest atoms follow.", "cell_ang": [[13.624, 0.0, 0.0], [-4.855, 12.462, 0.0], [0.0, 0.0, 26.0]], "atoms": ["Hf1 0.00 0.00 0.00", "N2 2.26 1.08 0.16", "C3 -3.21 -0.72 1.12", "C4 3.09 0.11 0.90", "N5 0.06 0.16 2.07", "C6 -1.16 -2.95 1.08", "C7 0.53 -0.70 3.15", "C8 -0.94 -4.42 1.41", "C9 -4.20 2.01 0.41", "Al10 -3.00 -0.44 -1.67", "Al11 2.66 0.73 -1.70", "N12 1.30 -0.58 -1.71", "N13 -0.58 1.59 -1.61", "N -0.19 -2.32 0.12", "C 1.14 -2.89 0.40", "H -0.88 -5.03 0.50", "H -0.06 -4.60 2.02", "H -1.81 -4.76 1.98", "H -1.18 -2.37 2.01", "H -2.14 -2.89 0.62", "H 1.93 -2.43 -0.17", "H 1.40 -2.83 1.46", "H 1.17 -3.97 0.18", "C -2.76 1.51 0.61", "N -2.47 0.12 0.14", "H -4.61 2.49 1.30", "H -4.91 1.19 0.20", "H -4.18 2.82 -0.34", "H -2.10 2.22 0.12", "H -2.55 1.54 1.68", "H -2.66 -0.80 2.06", "H -3.44 -1.70 0.71", "H -4.19 -0.27 1.34", "C -0.47 -0.94 4.27", "C -0.22 1.49 2.60", "H -1.41 -1.34 3.89", "H -0.70 -0.03 4.83", "H -0.06 -1.66 4.98", "H 1.44 -0.26 3.60", "H 0.82 -1.66 2.73", "H -0.44 2.20 1.80", "H 0.63 1.88 3.17", "H -1.10 1.51 3.26", "C 1.47 3.47 0.37", "C 2.44 2.38 0.83", "H 1.87 4.01 -0.51", "H 1.41 4.28 1.09", "H 0.44 3.10 0.30", "H 2.31 2.23 1.91", "H 3.46 2.74 0.67", "H 3.06 -0.87 0.44", "H 2.75 0.01 1.94", "H 4.14 0.44 0.93", "N -4.31 -1.69 -1.74", "Al 0.66 2.92 -1.87", "Al -0.08 0.14 -2.74", "N 2.19 2.28 -2.62", "Al 2.05 -2.09 -2.56", "N -3.54 1.14 -2.57", "N 4.23 0.05 -2.53", "N -1.44 -1.12 -2.54", "Al -2.15 2.40 -2.49", "Al -0.85 -2.74 -1.72", "N 2.98 5.13 -1.78", "Al -5.14 1.75 -1.89", "N 3.55 -2.78 -1.76", "N -2.75 3.96 -1.73", "Al -3.64 7.45 -1.97", "N -6.45 0.56 -1.76", "N -2.18 -3.95 -1.76", "N -4.90 6.24 -1.75", "Al 3.60 3.57 -2.55", "N -5.65 3.40 -2.57", "Al 1.48 5.86 -2.53", "N 0.10 4.52 -2.57", "Al -4.27 4.70 -2.51", "N -4.17 9.07 -2.61"]}, "run_times": ["the ground state of a slab in VASP, in PBEsol and then r²SCAN and then HSE06, with its answer to a field (225 atoms): 3,378 s on 16 vCPUs (AMD EPYC).", "a core hole of a slab in VASP, in PBEsol and then r²SCAN and then HSE06, 13 runs (225 atoms): 1,056 to 3,547 s each on 16 vCPUs (AMD EPYC, Intel Xeon)."]}